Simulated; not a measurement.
{"material": "amorphous SiO₂/largely crystalline HfO₂ with an oxide layer of 75% Gd and 25% Lu", "family": "dipole layers between amorphous silica and largely crystalline hafnia", "design": {"dopant": "Gd", "codopant": "Lu", "share": 25}, "added_cations_1e14_per_cm2": {"Gd": 5.44, "Lu": 1.81}, "method": "Learned potentials made this structure. NEP89 quenched the two films, and PET-MAD relaxed them, and then, with every mass set to 25 u, melted the middle of the stack at 5000 K, held it at 3200 K for 4.5 ps, cooled it to 1400 K in 9 ps and then to 100 K, and relaxed it. r²SCAN in VASP at 420 eV (PAW, Γ point, dipole correction) then relaxed it for up to 12 steps, towards 0.12 eV/Å. Atoms tagged 0 stayed where the potentials put them, and those tagged 2 moved as one body. A threshold shift is the vacuum step of a blank, which is the same stack with a layer of HfO₂, less this stack's. The learned potential is poor for open 4f shells, so it melted Y in place of Gd, and only the DFT relaxation tells the two apart. There Gd is trivalent, with its 4f electrons held in the core, so their levels are left out of the gap. Our DFT code has no PAW file of Eu, Gd or Yb with 4f in the core, so VASP calculated these cells. The undoped ones are our DFT code's.", "check_against_measurements": "This method missed its check: for six elements, differences between mean shifts were 0.32 V off, where 0.25 was allowed and predicting no change gives 0.44. That supports a large change's direction, and not its size. The other quantities are unchecked. Measured with Gd alone, in other stacks: about −0.35 V from a cap of unknown dose, though +0.11 V without the gate's silicon overlayer (Caraveo-Frescas et al., Applied Physics Letters, 2012). No measured shift was compared for Lu.", "limits": "There is no silicon channel, gate metal or fixed charge, and the layer was put at the interface by hand. The potentials have no explicit long-range electrostatics. PET-MAD's energies favour large dipoles more than r²SCAN's do, so it probably exaggerates differences between layers. The slab's free faces can set its gap. The melt's height is fixed by an assumed volume for each oxide, which the added thickness mostly repeats.", "note": "This is one small glass. Its step scatters from glass to glass by 0.6 to 1.2 V, depending on the layer, so only the mean of many is a prediction. A state's shares are of its weight inside VASP's PAW spheres, and another division would give other shares.", "zero_of_the_shifts": "The blank only adds HfO₂ to HfO₂, which should shift nothing, yet its vacuum step lies 0.26 ± 0.05 V from that of the stack with no layer, for an unknown cause. So the zero of these shifts is unsure by about that much, and those from the blank were mostly more negative than the measured ones.", "threshold_shift_of_all_cells_V": {"mean": -0.464, "standard_error": 0.085, "cells": 128, "mean_from_the_stack_with_no_layer": -0.2}, "r2SCAN": {"vacuum_step_hafnia_less_silica_eV": -0.671, "slab_gap_eV": 3.963, "highest_filled_state_shares": {"Si": 0.0, "O": 0.9, "Hf": 0.04, "Lu": 0.01, "Gd": 0.05}, "lowest_empty_state_shares": {"Si": 0.0, "O": 0.14, "Hf": 0.86, "Lu": 0.0, "Gd": 0.0}, "threshold_shift_V": -0.872, "largest_force_left_eV_per_angstrom": 0.211, "dopants": {"Gd": {"effective_coordination_number": 5.36, "oxygen_bond_angstrom": 2.276, "share_of_its_oxygens_on_Si": 0.14, "share_of_its_oxygens_on_Hf": 0.79}, "Lu": {"effective_coordination_number": 4.39, "oxygen_bond_angstrom": 2.128, "share_of_its_oxygens_on_Si": 0.4, "share_of_its_oxygens_on_Hf": 0.4}}, "Si_O_Si_bridges": 45, "oxygens_on_one_Si": 6, "O_O_bonds": 0}, "structure_from_the_learned_potentials": {"cell_angstrom": [10.5, 10.5, 29.0], "elements": "Si O Si Si Si O O O O Si O O Si O O O O O Si O O Si O O Si Si O Si O Si O O O O Si O O Si O Si O O O Si Si O Si Si Si O Si O O O Si O O O O O O O O Si O O O O O Si O O Hf O Hf O O O O O O Hf O O O Hf Hf O Hf O O Hf Hf Hf O O Hf O Hf O O Hf Hf Hf O Hf O O O Hf O O Hf Hf Hf O O O O O O Hf O O Hf O O O O O O O O O O Hf O O Hf Hf O O O O O O Lu O Gd O O Lu O O O Gd O O Gd Gd Gd O Gd O", "tags": "00001001110001000001110011011001110110111000011011000011100110111100100022121212221221212222211121112112212222112212212112211122222111111211111111111111111111111111", "positions_angstrom": [[8.664, 9.329, 6.133], [10.185, 8.838, 6.072], [7.684, 6.596, 5.986], [7.259, 2.282, 8.412], [7.796, 8.758, 11.622], [2.057, 10.131, 6.054], [5.978, 1.662, 7.618], [0.087, 6.211, 12.183], [4.615, 7.492, 11.792], [2.776, 2.382, 9.005], [9.453, 3.037, 5.139], [3.985, 9.291, 7.529], [4.941, 5.082, 6.159], [10.052, 10.163, 9.405], [10.035, 4.465, 7.388], [1.264, 8.725, 8.117], [8.048, 9.364, 7.653], [1.68, 3.224, 8.185], [7.469, 8.053, 8.452], [3.704, 9.971, 12.354], [3.602, 7.319, 9.413], [2.057, 9.848, 12.238], [6.226, 5.941, 5.643], [8.746, 0.332, 5.522], [5.264, 4.368, 9.09], [4.036, 6.401, 10.712], [8.416, 2.32, 7.296], [9.08, 0.569, 10.304], [4.153, 3.197, 9.256], [5.539, 1.998, 6.072], [4.389, 0.881, 5.802], [8.65, 5.467, 10.671], [10.316, 7.583, 9.954], [7.808, 1.301, 9.606], [3.386, 0.126, 6.843], [2.108, 2.096, 10.453], [0.54, 5.029, 9.807], [2.026, 5.938, 6.006], [8.62, 10.174, 11.59], [4.842, 9.083, 11.632], [6.754, 3.664, 9.076], [6.88, 1.986, 5.149], [7.811, 8.13, 5.384], [4.512, 8.522, 8.83], [0.859, 4.606, 8.302], [9.937, 1.827, 10.874], [0.95, 2.069, 11.584], [1.22, 8.806, 6.496], [10.096, 6.106, 10.581], [5.282, 5.417, 10.305], [9.922, 4.499, 5.759], [8.8, 5.603, 5.364], [1.813, 5.718, 7.607], [5.887, 7.891, 8.311], [9.429, 6.559, 13.362], [0.5, 3.421, 12.324], [6.357, 9.328, 12.26], [4.932, 5.23, 7.762], [3.539, 5.602, 5.54], [1.689, 9.334, 10.714], [1.319, 0.779, 12.477], [0.9, 5.006, 5.243], [4.853, 9.526, 10.069], [0.621, 8.933, 9.566], [7.687, 8.238, 10.083], [8.474, 7.754, 12.699], [4.967, 3.49, 5.848], [1.839, 7.519, 5.753], [10.33, 6.944, 14.638], [8.409, 1.913, 5.725], [7.998, 6.759, 7.6], [3.024, 1.074, 8.086], [6.147, 5.257, 22.335], [7.259, 3.507, 22.045], [4.569, 0.215, 19.745], [9.98, 0.005, 21.847], [8.707, 1.862, 19.763], [7.59, 1.758, 23.859], [5.93, 5.261, 20.239], [4.781, 1.754, 23.811], [9.979, 3.5, 21.843], [3.483, 0.004, 23.434], [0.84, 3.362, 18.165], [2.011, 0.004, 22.042], [7.261, 0.009, 22.045], [1.599, 8.66, 18.087], [0.896, 1.754, 22.324], [3.436, 5.049, 19.579], [0.897, 8.754, 22.327], [2.339, 8.755, 23.857], [2.338, 1.757, 23.85], [8.735, 3.504, 23.432], [0.897, 5.253, 22.325], [9.827, 3.552, 19.588], [8.143, 10.047, 18.544], [2.939, 1.726, 16.712], [6.148, 8.758, 22.333], [5.397, 4.244, 14.863], [9.76, 6.877, 19.722], [8.54, 3.77, 17.923], [4.731, 0.007, 21.851], [4.416, 6.832, 19.809], [1.662, 7.728, 15.004], [8.734, 0.007, 23.434], [7.592, 5.256, 23.861], [1.82, 1.596, 18.353], [10.033, 1.755, 23.803], [4.782, 5.256, 23.81], [2.009, 7.004, 22.043], [6.145, 1.758, 22.334], [1.992, 9.393, 16.126], [7.012, 5.649, 16.428], [3.484, 7.004, 23.435], [3.481, 3.504, 23.434], [9.738, 0.112, 19.704], [9.978, 7.003, 21.843], [4.781, 8.754, 23.807], [2.725, 7.66, 19.399], [2.338, 5.254, 23.856], [0.687, 1.678, 20.204], [5.894, 1.745, 20.221], [8.737, 7.005, 23.435], [7.591, 8.761, 23.861], [5.896, 3.604, 18.177], [4.725, 3.528, 19.752], [4.866, 1.19, 14.894], [4.73, 7.005, 21.85], [10.033, 5.253, 23.8], [4.73, 3.505, 21.852], [2.01, 3.506, 22.039], [10.033, 8.75, 23.803], [5.593, 0.183, 18.032], [0.24, 8.761, 20.101], [8.002, 7.294, 18.693], [3.03, 10.156, 18.552], [6.629, 8.712, 18.08], [0.625, 5.297, 20.131], [7.259, 7.008, 22.05], [3.857, 3.022, 15.361], [7.202, 5.288, 18.397], [5.441, 6.824, 18.121], [2.734, 3.31, 13.876], [3.4, 1.983, 19.594], [0.47, 0.062, 18.116], [7.525, 1.908, 15.913], [2.872, 5.511, 11.264], [7.435, 3.992, 15.181], [0.284, 7.053, 18.019], [8.748, 3.698, 11.935], [8.624, 5.188, 19.955], [5.75, 8.749, 16.259], [1.992, 4.994, 13.008], [1.574, 8.823, 13.333], [5.575, 8.796, 19.987], [3.413, 4.531, 16.67], [6.834, 0.864, 14.242], [7.492, 2.587, 13.223], [2.964, 6.445, 14.293], [4.748, 6.138, 15.987], [1.888, 5.373, 18.08], [4.038, 10.28, 16.357], [2.567, 7.128, 16.823], [7.284, 1.797, 18.1], [8.613, 5.184, 13.641]]}, "structure_after_r2SCAN": {"cell_angstrom": [10.5, 10.5, 29.0], "elements": "Si O Si Si Si O O O O Si O O Si O O O O O Si O O Si O O Si Si O Si O Si O O O O Si O O Si O Si O O O Si Si O Si Si Si O Si O O O Si O O O O O O O O Si O O O O O Si O O Hf O Hf O O O O O O Hf O O O Hf Hf O Hf O O Hf Hf Hf O O Hf O Hf O O Hf Hf Hf O Hf O O O Hf O O Hf Hf Hf O O O O O O Hf O O Hf O O O O O O O O O O Hf O O Hf Hf O O O O O O Lu O Gd O O Lu O O O Gd O O Gd Gd Gd O Gd O", "tags": "00001001110001000001110011011001110110111000011011000011100110111100100022121212221221212222211121112112212222112212212112211122222111111211111111111111111111111111", "positions_angstrom": [[8.664, 9.329, 6.133], [10.185, 8.838, 6.072], [7.684, 6.596, 5.986], [7.259, 2.282, 8.412], [7.786, 8.784, 11.603], [2.057, 10.131, 6.054], [5.978, 1.662, 7.618], [0.038, 6.193, 12.168], [4.576, 7.513, 11.774], [2.778, 2.382, 9.011], [9.453, 3.037, 5.139], [3.985, 9.291, 7.529], [4.941, 5.082, 6.159], [10.046, 10.183, 9.38], [10.035, 4.465, 7.388], [1.264, 8.725, 8.117], [8.048, 9.364, 7.653], [1.68, 3.224, 8.185], [7.469, 8.053, 8.452], [3.707, 10.011, 12.338], [3.593, 7.323, 9.398], [2.058, 9.871, 12.211], [6.226, 5.941, 5.643], [8.746, 0.332, 5.522], [5.26, 4.375, 9.097], [4.017, 6.406, 10.701], [8.416, 2.32, 7.296], [9.092, 0.59, 10.296], [4.152, 3.199, 9.255], [5.539, 1.998, 6.072], [4.389, 0.881, 5.802], [8.595, 5.56, 10.611], [10.335, 7.621, 9.973], [7.81, 1.317, 9.61], [3.386, 0.126, 6.843], [2.111, 2.104, 10.458], [0.497, 5.038, 9.797], [2.026, 5.938, 6.006], [8.614, 10.199, 11.576], [4.826, 9.1, 11.617], [6.75, 3.668, 9.065], [6.88, 1.986, 5.149], [7.811, 8.13, 5.384], [4.512, 8.522, 8.83], [0.859, 4.606, 8.302], [9.959, 1.839, 10.856], [0.957, 2.088, 11.597], [1.22, 8.806, 6.496], [10.067, 6.141, 10.56], [5.276, 5.432, 10.306], [9.922, 4.499, 5.759], [8.8, 5.603, 5.364], [1.813, 5.718, 7.607], [5.887, 7.891, 8.311], [9.384, 6.581, 13.343], [0.486, 3.434, 12.334], [6.342, 9.339, 12.229], [4.932, 5.23, 7.762], [3.539, 5.602, 5.54], [1.715, 9.398, 10.672], [1.311, 0.79, 12.485], [0.9, 5.006, 5.243], [4.844, 9.542, 10.054], [0.627, 8.967, 9.56], [7.688, 8.266, 10.068], [8.453, 7.778, 12.674], [4.967, 3.49, 5.848], [1.839, 7.519, 5.753], [10.261, 7.011, 14.611], [8.409, 1.913, 5.725], [7.998, 6.759, 7.6], [3.024, 1.074, 8.086], [5.995, 5.273, 22.213], [7.107, 3.524, 21.922], [4.446, 0.241, 19.642], [9.828, 0.021, 21.725], [8.627, 1.884, 19.641], [7.438, 1.774, 23.736], [5.814, 5.273, 20.133], [4.629, 1.771, 23.688], [9.827, 3.516, 21.721], [3.331, 0.021, 23.312], [0.723, 3.363, 18.051], [1.859, 0.02, 21.92], [7.109, 0.026, 21.923], [1.484, 8.697, 18.005], [0.744, 1.77, 22.202], [3.343, 5.067, 19.461], [0.745, 8.771, 22.204], [2.187, 8.772, 23.734], [2.186, 1.773, 23.728], [8.583, 3.521, 23.31], [0.745, 5.27, 22.203], [9.717, 3.576, 19.464], [8.031, 10.043, 18.49], [2.861, 1.764, 16.631], [5.996, 8.775, 22.211], [5.381, 4.233, 14.847], [9.652, 6.898, 19.614], [8.432, 3.798, 17.801], [4.579, 0.024, 21.729], [4.303, 6.844, 19.707], [1.593, 7.752, 14.953], [8.582, 0.023, 23.312], [7.44, 5.272, 23.739], [1.71, 1.614, 18.252], [9.881, 1.772, 23.681], [4.63, 5.272, 23.687], [1.857, 7.021, 21.921], [5.993, 1.774, 22.212], [1.824, 9.433, 16.04], [6.985, 5.699, 16.347], [3.332, 7.02, 23.313], [3.329, 3.521, 23.312], [9.635, 0.13, 19.598], [9.826, 7.02, 21.721], [4.629, 8.77, 23.684], [2.621, 7.659, 19.281], [2.186, 5.271, 23.733], [0.587, 1.687, 20.092], [5.765, 1.766, 20.108], [8.585, 7.021, 23.312], [7.439, 8.777, 23.738], [5.775, 3.643, 18.055], [4.614, 3.55, 19.642], [4.817, 1.24, 14.834], [4.578, 7.021, 21.728], [9.881, 5.269, 23.678], [4.578, 3.521, 21.729], [1.858, 3.523, 21.916], [9.881, 8.766, 23.68], [5.47, 0.162, 17.943], [0.14, 8.783, 19.993], [7.893, 7.316, 18.622], [2.897, 10.185, 18.475], [6.521, 8.712, 18.013], [0.497, 5.319, 20.019], [7.107, 7.024, 21.928], [3.81, 3.054, 15.296], [7.099, 5.318, 18.306], [5.36, 6.832, 18.043], [2.758, 3.328, 13.755], [3.302, 2.01, 19.464], [0.358, 0.088, 18.015], [7.507, 1.944, 15.804], [2.846, 5.504, 11.216], [7.411, 4.029, 15.159], [0.17, 7.107, 17.911], [8.72, 3.741, 11.875], [8.519, 5.205, 19.83], [5.664, 8.722, 16.188], [1.97, 5.001, 12.96], [1.583, 8.808, 13.264], [5.453, 8.808, 19.897], [3.313, 4.564, 16.547], [6.789, 0.916, 14.124], [7.398, 2.691, 13.142], [2.871, 6.453, 14.22], [4.693, 6.198, 15.888], [1.783, 5.4, 17.965], [3.934, 10.281, 16.249], [2.521, 7.21, 16.732], [7.166, 1.802, 17.999], [8.576, 5.208, 13.62]]}, "run_times": ["melt and quench of 2 cells with the learned potential PET-MAD, 64 runs (164 atoms): 1,991 to 5,593 s each on 4 vCPUs (AMD EPYC, Intel Xeon).", "r²SCAN relaxation in VASP, 128 runs (164 atoms): 2,190 to 6,919 s each on 16 vCPUs (AMD EPYC, Intel Xeon).", "a step, with no result as it stopped with an error, 8 runs: 3,705 to 4,633 s each on 16 vCPUs (AMD EPYC, Intel Xeon)."]}